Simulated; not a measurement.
{"series": "A molecule parts over two of the surface's atoms (the etchant: HBr; the proton's relay: none; the earlier steps: 1 × HBr on one anion; the atoms to which its halves are drawn: a cation and NH)", "what_changes": "the surface and its site", "about": "These values are gathered from the members' own records, and the series may have further members that aren't given here. A pair of members is compared in the methods that have both. The methods disagree on it if two put it in opposite orders, each by more than any stated margin, and it's otherwise too close to tell if one is within that margin. Signs are counted likewise. A percentage is null where the mean size is within the margin. Agreement between methods doesn't show that they're right.", "quantities": [{"quantity": "the barrier from the lowest earlier minimum on the surface to the saddle, in eV", "methods_and_checks": ["Plane-wave PAW DFT on slabs in VASP 6.6.1, with no zero-point terms. A learned potential proposed the structures, r²SCAN+rVV10 converged them, and any other method is a single point on those. This sort of step hasn't been checked against measurements. Where 17 saddles from the same search were set against experiments, mostly for small molecules on silicon and metals, r²SCAN+rVV10's energy from the gas was off by 0.38 eV on average (70% of their mean size), and too low in 16. These checks, and any counts of repeated searches, are from calculations in our DFT code, another code. The quickest 26 of 28 steps that were searched afresh in both codes had the same sort of outcome, though in one a search found only a part of the path. Their r²SCAN+rVV10 barriers and other energies differed by a mean 0.018 eV (under 2%), and by at most 0.05 eV but for two reaction energies (0.13 and 0.28 eV), whose searches probably found different products. The other 2 weren't compared. RPBE has no dispersion term, so can put a state that dispersion binds, as it does a large adsorbed molecule, far too high. The methods' agreement is therefore also counted without it."], "members": [{"member": "bare AlN(10-10); Al and NH", "r²SCAN+rVV10": 0.59, "HSE06-D3(BJ)": 0.58, "rev-vdW-DF2": 0.59, "RPBE": 0.61}, {"member": "bare GaN(10-10); Ga and NH", "r²SCAN+rVV10": 0.72, "HSE06-D3(BJ)": 0.71, "rev-vdW-DF2": 0.76, "RPBE": 0.78}, {"member": "bare β-Si₃N₄(0001); Si and NH", "note": "Its own record lists a doubt.", "r²SCAN+rVV10": 0.08, "HSE06-D3(BJ)": 0.07, "rev-vdW-DF2": 0.1, "RPBE": 0.1}, {"member": "bare β-Si₃N₄(10-10); Si and NH", "note": "Other bonds changed too, so its value isn't this step's."}], "agreement": {"margin": 0.03, "all methods but RPBE": {"on_each_member's_sign": {"agree": 3, "disagree": 0}, "on_each_pair's_order": {"agree": 3, "disagree": 0}}, "all methods": {"on_each_member's_sign": {"agree": 3, "disagree": 0}, "on_each_pair's_order": {"agree": 3, "disagree": 0}}, "HSE06-D3(BJ) against r²SCAN+rVV10": {"on_each_member's_sign": {"agree": 3, "disagree": 0}, "on_each_pair's_order": {"agree": 3, "disagree": 0}, "mean_difference": -0.01, "mean_absolute_difference_as_percent_of_the_mean_size": 2.2, "mean_absolute_difference_in_changes_between_members_as_percent_of_their_mean_size": 0.0}, "rev-vdW-DF2 against r²SCAN+rVV10": {"on_each_member's_sign": {"agree": 3, "disagree": 0}, "on_each_pair's_order": {"agree": 3, "disagree": 0}, "mean_difference": 0.02, "mean_absolute_difference_as_percent_of_the_mean_size": 4.3, "mean_absolute_difference_in_changes_between_members_as_percent_of_their_mean_size": 6.3}, "RPBE against r²SCAN+rVV10": {"on_each_member's_sign": {"agree": 3, "disagree": 0}, "on_each_pair's_order": {"agree": 3, "disagree": 0}, "mean_difference": 0.0333, "mean_absolute_difference_as_percent_of_the_mean_size": 7.2, "mean_absolute_difference_in_changes_between_members_as_percent_of_their_mean_size": 6.3}}}, {"quantity": "the largest rise on the whole way from the reactants to the products, any desorption included, in eV", "methods_and_checks": ["Plane-wave PAW DFT on slabs in VASP 6.6.1, with no zero-point terms. A learned potential proposed the structures, r²SCAN+rVV10 converged them, and any other method is a single point on those. This sort of step hasn't been checked against measurements. Where 17 saddles from the same search were set against experiments, mostly for small molecules on silicon and metals, r²SCAN+rVV10's energy from the gas was off by 0.38 eV on average (70% of their mean size), and too low in 16. These checks, and any counts of repeated searches, are from calculations in our DFT code, another code. The quickest 26 of 28 steps that were searched afresh in both codes had the same sort of outcome, though in one a search found only a part of the path. Their r²SCAN+rVV10 barriers and other energies differed by a mean 0.018 eV (under 2%), and by at most 0.05 eV but for two reaction energies (0.13 and 0.28 eV), whose searches probably found different products. The other 2 weren't compared. RPBE has no dispersion term, so can put a state that dispersion binds, as it does a large adsorbed molecule, far too high. The methods' agreement is therefore also counted without it."], "members": [{"member": "bare AlN(10-10); Al and NH", "r²SCAN+rVV10": 0.59, "HSE06-D3(BJ)": 0.58, "rev-vdW-DF2": 0.59, "RPBE": 0.61}, {"member": "bare GaN(10-10); Ga and NH", "r²SCAN+rVV10": 0.72, "HSE06-D3(BJ)": 0.71, "rev-vdW-DF2": 0.76, "RPBE": 0.78}, {"member": "bare β-Si₃N₄(0001); Si and NH", "note": "Its own record lists a doubt.", "r²SCAN+rVV10": 0.08, "HSE06-D3(BJ)": 0.07, "rev-vdW-DF2": 0.1, "RPBE": 0.1}, {"member": "bare β-Si₃N₄(10-10); Si and NH", "note": "Other bonds changed too, so its value isn't this step's."}], "agreement": {"margin": 0.03, "all methods but RPBE": {"on_each_member's_sign": {"agree": 3, "disagree": 0}, "on_each_pair's_order": {"agree": 3, "disagree": 0}}, "all methods": {"on_each_member's_sign": {"agree": 3, "disagree": 0}, "on_each_pair's_order": {"agree": 3, "disagree": 0}}, "HSE06-D3(BJ) against r²SCAN+rVV10": {"on_each_member's_sign": {"agree": 3, "disagree": 0}, "on_each_pair's_order": {"agree": 3, "disagree": 0}, "mean_difference": -0.01, "mean_absolute_difference_as_percent_of_the_mean_size": 2.2, "mean_absolute_difference_in_changes_between_members_as_percent_of_their_mean_size": 0.0}, "rev-vdW-DF2 against r²SCAN+rVV10": {"on_each_member's_sign": {"agree": 3, "disagree": 0}, "on_each_pair's_order": {"agree": 3, "disagree": 0}, "mean_difference": 0.02, "mean_absolute_difference_as_percent_of_the_mean_size": 4.3, "mean_absolute_difference_in_changes_between_members_as_percent_of_their_mean_size": 6.3}, "RPBE against r²SCAN+rVV10": {"on_each_member's_sign": {"agree": 3, "disagree": 0}, "on_each_pair's_order": {"agree": 3, "disagree": 0}, "mean_difference": 0.0333, "mean_absolute_difference_as_percent_of_the_mean_size": 7.2, "mean_absolute_difference_in_changes_between_members_as_percent_of_their_mean_size": 6.3}}}, {"quantity": "the saddle's energy from the gas, in eV", "methods_and_checks": ["Plane-wave PAW DFT on slabs in VASP 6.6.1, with no zero-point terms. A learned potential proposed the structures, r²SCAN+rVV10 converged them, and any other method is a single point on those. This sort of step hasn't been checked against measurements. Where 17 saddles from the same search were set against experiments, mostly for small molecules on silicon and metals, r²SCAN+rVV10's energy from the gas was off by 0.38 eV on average (70% of their mean size), and too low in 16. These checks, and any counts of repeated searches, are from calculations in our DFT code, another code. The quickest 26 of 28 steps that were searched afresh in both codes had the same sort of outcome, though in one a search found only a part of the path. Their r²SCAN+rVV10 barriers and other energies differed by a mean 0.018 eV (under 2%), and by at most 0.05 eV but for two reaction energies (0.13 and 0.28 eV), whose searches probably found different products. The other 2 weren't compared. RPBE has no dispersion term, so can put a state that dispersion binds, as it does a large adsorbed molecule, far too high. The methods' agreement is therefore also counted without it."], "members": [{"member": "bare AlN(10-10); Al and NH", "r²SCAN+rVV10": -0.34, "HSE06-D3(BJ)": -0.41, "rev-vdW-DF2": -0.29, "RPBE": 0.25}, {"member": "bare GaN(10-10); Ga and NH", "r²SCAN+rVV10": -0.1, "HSE06-D3(BJ)": -0.13, "rev-vdW-DF2": 0.0, "RPBE": 0.56}, {"member": "bare β-Si₃N₄(0001); Si and NH", "note": "Its own record lists a doubt.", "r²SCAN+rVV10": -0.79, "HSE06-D3(BJ)": -0.86, "rev-vdW-DF2": -0.72, "RPBE": -0.12}, {"member": "bare β-Si₃N₄(10-10); Si and NH", "note": "Other bonds changed too, so its value isn't this step's."}], "agreement": {"margin": 0.03, "all methods but RPBE": {"on_each_member's_sign": {"agree": 2, "disagree": 0, "too_close_to_tell": 1}, "on_each_pair's_order": {"agree": 3, "disagree": 0}}, "all methods": {"on_each_member's_sign": {"agree": 1, "disagree": 2}, "on_each_pair's_order": {"agree": 3, "disagree": 0}}, "HSE06-D3(BJ) against r²SCAN+rVV10": {"on_each_member's_sign": {"agree": 3, "disagree": 0}, "on_each_pair's_order": {"agree": 3, "disagree": 0}, "mean_difference": -0.0567, "mean_absolute_difference_as_percent_of_the_mean_size": 13.8, "mean_absolute_difference_in_changes_between_members_as_percent_of_their_mean_size": 5.8}, "rev-vdW-DF2 against r²SCAN+rVV10": {"on_each_member's_sign": {"agree": 2, "disagree": 0, "too_close_to_tell": 1}, "on_each_pair's_order": {"agree": 3, "disagree": 0}, "mean_difference": 0.0733, "mean_absolute_difference_as_percent_of_the_mean_size": 17.9, "mean_absolute_difference_in_changes_between_members_as_percent_of_their_mean_size": 7.2}, "RPBE against r²SCAN+rVV10": {"on_each_member's_sign": {"agree": 1, "disagree": 2}, "on_each_pair's_order": {"agree": 3, "disagree": 0}, "mean_difference": 0.64, "mean_absolute_difference_as_percent_of_the_mean_size": 156.1, "mean_absolute_difference_in_changes_between_members_as_percent_of_their_mean_size": 11.6}}}, {"quantity": "the adsorption energy, in eV", "methods_and_checks": ["Plane-wave PAW DFT on slabs in VASP 6.6.1, with no zero-point terms. A learned potential proposed the structures, r²SCAN+rVV10 converged them, and any other method is a single point on those. This sort of step hasn't been checked against measurements. Where 17 saddles from the same search were set against experiments, mostly for small molecules on silicon and metals, r²SCAN+rVV10's energy from the gas was off by 0.38 eV on average (70% of their mean size), and too low in 16. These checks, and any counts of repeated searches, are from calculations in our DFT code, another code. The quickest 26 of 28 steps that were searched afresh in both codes had the same sort of outcome, though in one a search found only a part of the path. Their r²SCAN+rVV10 barriers and other energies differed by a mean 0.018 eV (under 2%), and by at most 0.05 eV but for two reaction energies (0.13 and 0.28 eV), whose searches probably found different products. The other 2 weren't compared. RPBE has no dispersion term, so can put a state that dispersion binds, as it does a large adsorbed molecule, far too high. The methods' agreement is therefore also counted without it."], "members": [{"member": "bare AlN(10-10); Al and NH", "r²SCAN+rVV10": -0.93, "HSE06-D3(BJ)": -0.99, "rev-vdW-DF2": -0.88, "RPBE": -0.36}, {"member": "bare GaN(10-10); Ga and NH", "r²SCAN+rVV10": -0.82, "HSE06-D3(BJ)": -0.84, "rev-vdW-DF2": -0.75, "RPBE": -0.22}, {"member": "bare β-Si₃N₄(0001); Si and NH", "note": "Its own record lists a doubt.", "r²SCAN+rVV10": -0.87, "HSE06-D3(BJ)": -0.93, "rev-vdW-DF2": -0.82, "RPBE": -0.22}, {"member": "bare β-Si₃N₄(10-10); Si and NH", "note": "Its value was withheld."}], "agreement": {"margin": 0.03, "all methods but RPBE": {"on_each_member's_sign": {"agree": 3, "disagree": 0}, "on_each_pair's_order": {"agree": 3, "disagree": 0}}, "all methods": {"on_each_member's_sign": {"agree": 3, "disagree": 0}, "on_each_pair's_order": {"agree": 2, "disagree": 0, "too_close_to_tell": 1}}, "HSE06-D3(BJ) against r²SCAN+rVV10": {"on_each_member's_sign": {"agree": 3, "disagree": 0}, "on_each_pair's_order": {"agree": 3, "disagree": 0}, "mean_difference": -0.0467, "mean_absolute_difference_as_percent_of_the_mean_size": 5.3, "mean_absolute_difference_in_changes_between_members_as_percent_of_their_mean_size": 36.4}, "rev-vdW-DF2 against r²SCAN+rVV10": {"on_each_member's_sign": {"agree": 3, "disagree": 0}, "on_each_pair's_order": {"agree": 3, "disagree": 0}, "mean_difference": 0.0567, "mean_absolute_difference_as_percent_of_the_mean_size": 6.5, "mean_absolute_difference_in_changes_between_members_as_percent_of_their_mean_size": 18.2}, "RPBE against r²SCAN+rVV10": {"on_each_member's_sign": {"agree": 3, "disagree": 0}, "on_each_pair's_order": {"agree": 2, "disagree": 0, "too_close_to_tell": 1}, "mean_difference": 0.607, "mean_absolute_difference_as_percent_of_the_mean_size": 69.5, "mean_absolute_difference_in_changes_between_members_as_percent_of_their_mean_size": 72.7}}}, {"quantity": "the reaction energy, in eV", "methods_and_checks": ["Plane-wave PAW DFT on slabs in VASP 6.6.1, with no zero-point terms. A learned potential proposed the structures, r²SCAN+rVV10 converged them, and any other method is a single point on those. This sort of step hasn't been checked against measurements. Where 17 saddles from the same search were set against experiments, mostly for small molecules on silicon and metals, r²SCAN+rVV10's energy from the gas was off by 0.38 eV on average (70% of their mean size), and too low in 16. These checks, and any counts of repeated searches, are from calculations in our DFT code, another code. The quickest 26 of 28 steps that were searched afresh in both codes had the same sort of outcome, though in one a search found only a part of the path. Their r²SCAN+rVV10 barriers and other energies differed by a mean 0.018 eV (under 2%), and by at most 0.05 eV but for two reaction energies (0.13 and 0.28 eV), whose searches probably found different products. The other 2 weren't compared. RPBE has no dispersion term, so can put a state that dispersion binds, as it does a large adsorbed molecule, far too high. The methods' agreement is therefore also counted without it."], "members": [{"member": "bare AlN(10-10); Al and NH", "note": "Its path ends as Br (on 1 Al) + *NH–H.", "r²SCAN+rVV10": -2.31, "HSE06-D3(BJ)": -2.44, "rev-vdW-DF2": -2.11, "RPBE": -1.68}, {"member": "bare GaN(10-10); Ga and NH", "note": "Its path ends as Br (on 1 Ga) + *NH–H.", "r²SCAN+rVV10": -1.75, "HSE06-D3(BJ)": -1.86, "rev-vdW-DF2": -1.55, "RPBE": -1.15}, {"member": "bare β-Si₃N₄(0001); Si and NH", "note": "Its own record lists a doubt. Its path ends as Br (on 1 Si) + *NH–H.", "r²SCAN+rVV10": -2.0, "HSE06-D3(BJ)": -2.12, "rev-vdW-DF2": -1.86, "RPBE": -1.27}, {"member": "bare β-Si₃N₄(10-10); Si and NH", "note": "Other bonds changed too, so its value isn't this step's."}], "agreement": {"margin": 0.03, "all methods but RPBE": {"on_each_member's_sign": {"agree": 3, "disagree": 0}, "on_each_pair's_order": {"agree": 3, "disagree": 0}}, "all methods": {"on_each_member's_sign": {"agree": 3, "disagree": 0}, "on_each_pair's_order": {"agree": 3, "disagree": 0}}, "HSE06-D3(BJ) against r²SCAN+rVV10": {"on_each_member's_sign": {"agree": 3, "disagree": 0}, "on_each_pair's_order": {"agree": 3, "disagree": 0}, "mean_difference": -0.12, "mean_absolute_difference_as_percent_of_the_mean_size": 5.9, "mean_absolute_difference_in_changes_between_members_as_percent_of_their_mean_size": 3.6}, "rev-vdW-DF2 against r²SCAN+rVV10": {"on_each_member's_sign": {"agree": 3, "disagree": 0}, "on_each_pair's_order": {"agree": 3, "disagree": 0}, "mean_difference": 0.18, "mean_absolute_difference_as_percent_of_the_mean_size": 8.9, "mean_absolute_difference_in_changes_between_members_as_percent_of_their_mean_size": 10.7}, "RPBE against r²SCAN+rVV10": {"on_each_member's_sign": {"agree": 3, "disagree": 0}, "on_each_pair's_order": {"agree": 3, "disagree": 0}, "mean_difference": 0.653, "mean_absolute_difference_as_percent_of_the_mean_size": 32.3, "mean_absolute_difference_in_changes_between_members_as_percent_of_their_mean_size": 23.2}}}]}